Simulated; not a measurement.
{"formula": "Cu2BeSiS4", "space_group": "I-42m", "property": "vacancy", "of": {"defect": "Be vacancy", "ends_as": "Cu on Be's site beside a vacancy of Cu", "charge": 0}, "method": {"name": "r²SCAN supercell, relaxed in a fixed cell", "program": "dft", "known_error": "In 25 pure metals the vacancy's energy was 0.3 eV from the measured one on average and up to 1.1 eV off, and five vacancies other than O's in compounds with a gap were 0.2 to 1.1 eV too low; no alloy or metallic compound was checked, and of magnetic compounds only two oxides, whose O vacancies were 0.3 and 0.9 eV too high."}, "notes": ["It is in a supercell of 64 atoms that repeats every 10.0 Å.", "In the compound the chemical potential of Be is at most its element's, and wherever it is lower, the vacancy costs less by as much.", "This functional tends to spread holes that may really be localised, with a distortion and a deep level, and no starting structure was made to localise a single one.", "Only the neutral defect was calculated, though in a crystal with a gap a charged one may cost less.", "The remaining notes are on the crystal's structure and ground state.", "r²SCAN puts Cu's and Ag's filled d levels too high, so such a compound's gap is typically 0.6 to 1.1 eV too narrow, and can close."], "caution": "Some of these results are doubtful; see the notes after them.", "values": {"formation_energy_with_its_atom_put_in_its_element_eV": 1.94, "the_same_with_no_atom_moved_eV": 2.6, "element_as": "hcp Be (space group P6_3/mmc)", "change_of_net_moment_muB": 0.0}, "structure": {"cell": {"a": 5.005, "c": 10.596}, "sites": [["Cu", "4d", 0, 0.5, 0.25], ["Be", "2a", 0, 0, 0], ["Si", "2b", 0, 0, 0.5], ["S", "8i", 0.2493, 0.2493, 0.1158]], "relaxed_in": "r²SCAN", "starting_structure": "a calculated one, made by putting other elements into a structure from the Materials Project or the Crystallography Open Database and relaxing it with the learned potential PET-OMat"}, "ground_state": {"method": "r²SCAN", "program": "dft", "energy_above_hull_meV_per_atom": 35, "magnetic_order": "none"}, "notes_on_the_results": {"notes": ["The energy with no atom moved is rough, since it adds the gain by relaxing as found on the relaxation's coarser k-points.", "Relaxing moves the nearest atoms: 4 S by 0.09 to 0.20 Å outwards. One Cu atom moves into the empty site and leaves its own, so the defect is an antisite beside a vacancy of Cu. The distances that shorten by 0.4 Å or more, to under 3.6 Å, are 2 Cu–S from 4.23 to 2.29 Å, 1 Cu–S from 5.54 to 2.29 Å and 1 Cu–Si from 6.19 to 3.58 Å.", "The crystal's gap in r²SCAN is 1.85 eV, and the vacancy leaves 2.0 holes in the valence band or near it. Electrons or holes crowd the band of so small a cell, and an estimate of that, 0.03 eV, has been taken off the energy.", "A learned potential (PET-OMat) gave DFT its first guess, and found no other low minimum by pushing the atoms around this vacancy. Two further starting structures for DFT had a new bond between two of the vacancy's anions. Those gave no clearly lower form. The potential also relaxed nearby atoms of other elements into the empty site. Only its lowest result was a further starting structure for DFT, with one Cu moved in from 3.6 Å away. That led to the lowest form. No run began with a new bond between the anions around the site that the Cu left, which might lower the form with the moved Cu. A form with the site still empty could persist behind a barrier, which wasn't calculated. Such a search can miss a still lower form. Also relaxed: the same site from its first guess, 0.33 eV higher (its largest move is Si's 0.07 Å).", "The remaining notes are on the crystal's structure and ground state.", "The crystal lies 35 meV per atom above another structure of this formula, one from our own calculations in space group I-4."]}, "run_times": {"this_property": ["The learned potential PET-OMat, relaxations of a supercell with a vacancy (63 atoms, 1 defect position): 26 s on 16 vCPUs (AMD EPYC).", "r²SCAN relaxation in a fixed cell, 3 runs (63 atoms, 9 k-points): from 24 s (4 steps) to 42 s (8 steps) on 16 vCPUs (Intel Xeon), summing to 1.8 min.", "r²SCAN single point, 7 runs (63 atoms): from 26 s (16 k-points) to 72 s (9 k-points, spin-polarised) on 16 vCPUs (Intel Xeon), summing to 5.1 min.", "r²SCAN single point, 3 runs: from 7 s (8 atoms, 128 k-points) to 64 s (63 atoms, 9 k-points) on 4 vCPUs (Intel Xeon), summing to 79 s.", "r²SCAN relaxation in a fixed cell, 2 runs (9 k-points): 4.4 min (64 atoms, 5 steps) and 5.7 min (63 atoms, 4 steps) on 4 vCPUs (Intel Xeon).", "r²SCAN single point, 5 runs (63 atoms): from 1.7 min (16 k-points) to 9.1 min (9 k-points, spin-polarised) on 4 vCPUs (Intel Xeon), summing to 21 min.", "Together these used 4.1 vCPU-hours.", "Its runs, timed or not, include those on the perfect crystal, but not any shared ones behind its element's energy.", "Besides those, the learned potential PET-OMat, relaxations with an atom of another element moved into the empty site: 7 min on 16 vCPUs (AMD EPYC), for 64 vacancies at once."]}}